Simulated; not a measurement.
{"formula": "ThCo2As2", "space_group": "P4/nmm", "property": "magnetocrystalline anisotropy and orbital moments", "method": {"name": "r²SCAN with spin–orbit coupling, in the projected form, by second variation, summed by tetrahedra", "program": "dft", "known_error": "On 20 ferromagnetic metals in our tests, given their measured structures and orders, it had the measured easy direction for 16 and the anisotropy constant within a factor of two for 10, but another order can reverse its sign. r²SCAN has no unique form for spins that can tilt. On 60 random magnets with small cells, in the DFT code but with smearing, older PAW data and coarser k-meshes, the spin–orbit part in its multicollinear form, which we trust less, differed from the projected form's by a median of 21%, and had the other sign for 6. In the projected form, second variation came within 10% of self-consistent runs for 56 of the 58 of those that had both."}, "notes": ["These values belong to the calculated collinear order, which may well not be the real one, and another order would have others.", "With so heavy an element, second variation can be a third off a self-consistent result.", "The anisotropy is for 0 K, and includes the dipolar energy. We haven't tested the orbital moments against measurements.", "The remaining notes are on the crystal's structure and ground state.", "r²SCAN puts the magnetic metals Cr, Fe and Co too low in energy beside many of their compounds, so one that has been made can seem unstable, most of all where that element is among its competing phases.", "r²SCAN can give a metal moments that are too large, or that the real one lacks, and can choose the wrong order."], "caution": "The crystal's structure or ground state is in some doubt; see the notes after the results.", "values": {"anisotropy_constant_MJ_per_m3": -0.31, "anisotropy_energy_meV_per_magnetic_atom": -0.16, "easy_plane_at_right_angles_to": "c", "direction_is_clear_of_the_k_point_error": true, "orbital_moments_μB": {"spins along c": {"Th": -0.025, "Co1": 0.06, "Co2": 0.003}, "spins along a": {"Th": -0.022, "Co1": 0.047, "Co2": 0.008}}}, "structure": {"origin_choice": 2, "cell": {"a": 4.19, "c": 9.242}, "sites": [["Th", "2c", 0.25, 0.25, 0.2444], ["Co", "2a", 0.75, 0.25, 0], ["Co", "2c", 0.25, 0.25, 0.6113], ["As", "2b", 0.75, 0.25, 0.5], ["As", "2c", 0.25, 0.25, 0.8683]], "relaxed_in": "r²SCAN", "starting_structure": "a calculated one from the Materials Project"}, "ground_state": {"method": "r²SCAN", "program": "dft", "energy_above_hull_meV_per_atom": 9, "magnetic_order": "antiferromagnetic", "kind_of_order_is_decided_in_this_method": false}, "notes_on_the_results": {"notes": ["In the calculated order, spins are parallel out to 8.89 Å, and opposed in all of the Co1–Co1 pairs at 9.24 Å and in none at 9.37 Å. An element's sites are numbered as they come in the structure. The real crystal's pattern can be another.", "Spin–orbit coupling is added to the collinear state by second variation. In r²SCAN the spin moments within atomic spheres are Th ±0.09, Co1 ±1.03, Co2 ±0.08 μB.", "The spins lie in the plane at right angles to c. Along c they cost 0.156 meV per magnetic atom more, so K = −0.309 MJ/m³, to within about 0.014 from the k-points and how they are summed.", "In meV per magnetic atom, the energy along a less that along c is made of −0.148 from spin–orbit coupling in second variation with smearing, +0.004 from removing the smearing and −0.012 from the dipolar fields between the atoms (without a sample's shape). Half the change in each element's spin–orbit energy is Th −0.145, Co −0.061, As +0.057. That splits what two elements cause together equally between them, and would add up to the first part if second order were exact.", "Orbital moments are means over a site's atoms, projected on orthogonalised (Löwdin) atomic orbitals, in second variation, and positive where parallel to the atom's spin.", "The dipolar part is summed over the spin density of the run without spin–orbit coupling. It leaves out each atom's field on itself, taking an atom to be all the points that lie nearest to it. With touching spheres as the atoms, it would be −0.013 meV per magnetic atom, in place of −0.012.", "In its projected form, r²SCAN sees the spin density only along the direction that is being tested, so a tilt of the spins away from that direction has no exchange field.", "The finest k-mesh has 1,296 points. The directions' energies are summed on it by tetrahedra, which have no smearing but converge more slowly with the k-mesh. The density, the spin and orbital moments and the elements' shares have a Gaussian smearing of 0.1 eV. The PAW data and the cutoff, of 561 eV, are the defaults of the DFT code.", "The remaining notes are on the crystal's structure and ground state.", "Learned potentials relaxed some other structures of this formula and put them higher, and DFT didn't calculate them, so one may still be lower.", "The magnetic order is undecided, since the lowest states are too close to rank with confidence."]}, "run_times": {"this_property": ["r²SCAN single point (20 atoms, 162 k-points, spin-polarised): 60 s on 8 vCPUs (Intel Xeon).", "NumPy and SciPy, dipolar sum over the spin density: 13 s on 8 vCPUs (Intel Xeon).", "r²SCAN single point with force-theorem magnetic anisotropy, continued from the converged state, 2 runs (20 atoms, 162 k-points, spin-polarised): 4.0 min and 13 min (1,296-point k-mesh for the non-self-consistent bands) on 8 vCPUs (Intel Xeon).", "Together these used 2.4 vCPU-hours."]}}